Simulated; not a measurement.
{"formula": "ZnRhF6", "space_group": "R-3", "property": "electronic permittivity and Born charges", "method": {"name": "HSE06 perturbation theory, with the ions held, on the structure from r²SCAN, in its magnetic order", "program": "dft", "known_error": "In our tests of HSE06 on 15 magnetic insulators, beside four in which it gave no value or didn't finish, the electronic permittivity was typically 6% from the measured one, and no crystal's mean error was much over 10%, except in two compounds of Eu, whose values were 20 and 51% too high, but no tested crystal had a moment on a 4d or 5d metal."}, "notes": ["The indices and the reflectance, at normal incidence, hold well below the gap and above the vibrations, and the polarisability is by Clausius and Mossotti's relation. A single permittivity is a mean over directions, and the single index and the reflectance follow from the mean electronic permittivity. The principal indices are listed lowest first, and the birefringence is their spread.", "Tensors have x along a and y in the plane of a and b, and a Born tensor is that of the atom at its site's listed position, with a row for each direction of the field.", "The structure's stability wasn't tested in HSE06.", "The remaining notes are on the crystal's structure and ground state.", "r²SCAN can choose the wrong magnetic order, or give one to a crystal that really has none."], "caution": "Some of these results are doubtful; see the notes after them.", "values": {"electronic_permittivity": 2.86, "refractive_index": 1.69, "principal_refractive_indices": [1.68, 1.68, 1.715], "birefringence": 0.035, "reflectance_below_the_gap": 0.066, "electronic_polarisability_Å3_per_formula_unit": 8.94, "electronic_permittivity_tensor": [[2.82, 0, 0], [0, 2.82, 0], [0, 0, 2.94]], "born_charges_e": [{"site": "Zn", "mean": 2.77, "tensor": [[2.65, -0.54, 0], [0.54, 2.65, 0], [0, 0, 3.01]]}, {"site": "Rh", "mean": 3.79, "tensor": [[3.75, 0.37, 0], [-0.37, 3.75, 0], [0, 0, 3.87]]}, {"site": "F", "mean": -1.09, "tensor": [[-1.08, -0.5, 0.61], [-0.56, -1.05, 0.56], [0.62, 0.56, -1.15]]}]}, "structure": {"cell": {"a": 4.979, "c": 13.661}, "sites": [["Zn", "3a", 0, 0, 0], ["Rh", "3b", 0, 0, 0.5], ["F", "18f", 0.0118, 0.3629, 0.2486]], "relaxed_in": "r²SCAN", "starting_structure": "a calculated one from the Materials Project"}, "ground_state": {"method": "r²SCAN", "program": "dft", "energy_above_hull_meV_per_atom": 0, "magnetic_order": "ferromagnetic", "kind_of_order_is_decided_in_this_method": false}, "notes_on_the_results": {"notes": ["Where the gap without exact exchange is narrow or closed, as it is here, HSE06's electronic permittivity can be far off.", "The remaining notes are on the crystal's structure and ground state.", "The magnetic order is undecided, since the lowest states are too close to rank with confidence.", "The gap depends on the order: in r²SCAN and on the same k-points, another state, with opposed spins and no net moment, has a gap that is 0.06 eV wider.", "Without a U, the gap in r²SCAN of a compound with moments on an open d shell can be several times too narrow.", "The ground state leaves out spin–orbit coupling, which is strong on Rh, and can change or remove the moments, and with them the order and any gap."]}, "run_times": {"this_property": ["HSE06 single point (8 atoms, 98 k-points, spin-polarised): 48 s on 16 vCPUs (Intel Xeon).", "HSE06 DFPT permittivity and Born charges with their ground state (8 atoms, 98 k-points, spin-polarised): 6.3 min on 16 vCPUs (AMD EPYC).", "Together these used 1.9 vCPU-hours."]}}